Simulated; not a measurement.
{"formula": "Ta3S2", "space_group": "Aem2", "property": "optical response and colour of a metal", "method": {"name": "r²SCAN", "program": "dft", "known_error": "In our tests on 21 metals, its reflectance near 633 nm missed the measured one by 4 percentage points in the median, but by 19 to 28 in copper, TiN and AuAl₂, and in an earlier test by 38 in VN."}, "notes": ["The spectrum is that of independent particles, without local fields or spin–orbit coupling. The free electrons' damping isn't calculated, but taken as 0.1 eV. The transitions between bands are smeared by 0.1 eV, and their lifetimes, which would smooth peaks and dips, are left out.", "A reflectance is a flat surface's at normal incidence, and the colour is that of its mirror reflection in daylight. They and ε are means over polarisations. The film is free-standing and has that mean ε, and the sunlight is AM1.5G. The sphere is far smaller than the wavelength, and a value for a range is a mean over photon energy."], "caution": "Some of these results are doubtful; see the notes after them.", "structure": {"cell": {"a": 7.498, "b": 17.325, "c": 5.645}, "sites": [["Ta", "4c", 0.0055, 0.25, 0], ["Ta", "4c", 0.3423, 0.25, 0.2668], ["Ta", "8d", 0.1045, 0.1082, 0.2519], ["Ta", "8d", 0.2802, 0.1669, 0.7446], ["S", "8d", 0.1717, 0.0412, 0.8774], ["S", "8d", 0.4154, 0.1172, 0.375]], "relaxed_in": "r²SCAN", "starting_structure": "a measured one from the Crystallography Open Database"}, "values": {"unscreened_plasma_energy_of_free_electrons_eV": null, "polarisation_of_plasmon_and_onset": "none, as they are those of the mean ε", "lowest_plasmon_eV": null, "interband_onset_eV": null, "reflectance_percent": {"450 nm": 47, "550 nm": 50, "633 nm": 51, "650 nm": 51}, "permittivity_at_633_nm": {"ε1": 12, "ε2": 24}, "interband_ε2": {"0.5 eV": 11, "0.75 eV": 15, "1 eV": 14, "1.25 eV": 15, "1.5 eV": 21, "2 eV": 23, "3 eV": 15, "5 eV": 11}, "colour_CIELAB": {"L*": 76, "a*": 1, "b*": 3, "C*": 3}, "sunlight_absorbed_by_an_opaque_piece_percent": 51, "daylight_through_a_10_nm_film_percent": 22, "width_of_hyperbolic_range_eV": 0.0, "absorption_of_a_small_sphere_in_water_um2_per_um3": {"400 to 700 nm": 11, "700 to 1350 nm": 2.6}, "mean_interband_ε2_from_800_to_2500_nm": 15}, "ground_state": {"method": "r²SCAN", "program": "dft", "energy_above_hull_meV_per_atom": 0, "magnetic_order": "none"}, "notes_on_the_results": {"notes": ["In this method it is a semimetal, whose few free carriers depend on how the Fermi level is smeared. Their plasma energy comes out about 0.5 eV (0.7 along a, 0.2 along b and 0.6 along c), which is too rough to count as a value, and the plasmon gets none either.", "Up to 8 eV, the mean ε₂ of the transitions between bands has a local peak of 24 at 1.9 eV. It is already over 1 at 0.3 eV, the lowest energy that is looked at, so no onset is given.", "At 633 nm, depending on the polarisation, it reflects 56% along a, 50% along b and 48% along c, a contrast of 8 points.", "The absorption of a small sphere of it in water has no strong, clear peak between 0.5 and 5 eV, but rises to 35 μm² per μm³ by 5 eV. The sphere's plasmon needs ε₁ near −3.5 and a small ε₂.", "From 6.09 eV to 7.02 eV, ε₁ is negative for one polarisation and positive for another. But to count as hyperbolic it has to be larger in size than ε₂ in both, and no such range is 0.05 eV wide. Within that stretch it comes nearest at 6.60 eV, where ε is 0.62 + 8.5i along a, 1.1 + 9.0i along b and −1.9 + 9.3i along c.", "The remaining notes are on the crystal's structure and ground state.", "The ground state's bands, in r²SCAN, touch or overlap only slightly, and that functional can close a real gap."]}, "run_times": {"this_property": ["r²SCAN single point with independent-particle optics (20 atoms, 162 k-points, 167 empty bands): 1.8 h on 16 vCPUs (AMD EPYC)."]}}